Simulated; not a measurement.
{"formula": "Nb2RuB2", "space_group": "Immm", "property": "plasma frequency and Fermi velocity", "method": {"name": "r²SCAN", "program": "The DFT code and BoltzTraP2 26.3.1", "known_error": "In our tests on 28 metals, its plasma frequencies missed the measured ones by 13% in the median and were mostly too high, most of all in the magnets Fe and FeSn, at 1.7 and 2.6 times the measured."}, "notes": ["BoltzTraP2 interpolated the bands from 1376 irreducible k-points. The sums over the Fermi surface are at 300 K, without spin–orbit coupling. The plasma frequency is Drude's, unscreened. All electrons are taken to have one mean free path λ, which isn't calculated. Correlations that make electrons heavier are left out.", "These are the figures of the magnetic order that is given, and can change much with that order."], "caution": "The crystal's structure or ground state is in some doubt; see the notes after the results.", "values": {"plasma_frequency_eV": 4.75, "rms_fermi_velocity_1e5_m_per_s": 4.56, "resistivity_times_mean_free_path_1e-16_ohm_m2": 10.7, "lowest_plasma_frequency_eV": 4.25, "highest_plasma_frequency_eV": 5.26, "resistivity_times_mean_free_path_along_best_axis_1e-16_ohm_m2": 8.66, "resistivity_times_mean_free_path_along_worst_axis_1e-16_ohm_m2": 13.6, "spin_polarisation_of_current_percent": 4}, "structure": {"cell": {"a": 3.22, "b": 4.883, "c": 7.588}, "sites": [["Nb", "4i", 0, 0, 0.2938], ["Ru", "2b", 0, 0.5, 0.5], ["B", "4g", 0, 0.3168, 0]], "relaxed_in": "r²SCAN", "starting_structure": "a calculated one from the Alexandria database"}, "ground_state": {"method": "r²SCAN", "program": "dft", "energy_above_hull_meV_per_atom": 76, "magnetic_order": "ferromagnetic", "kind_of_order_is_decided_in_this_method": false}, "notes_on_the_results": {"notes": ["The plasma frequency is 5.26 eV along a, 4.69 along b and 4.25 along c, with a root mean square of 4.75.", "The resistivity times λ is 8.66 × 10⁻¹⁶ Ω m² along a, 11.0 along b and 13.6 along c, with a harmonic mean of 10.7.", "The mean plasma frequency is 3.43 eV for the majority spin and 3.29 eV for the minority spin, which add in squares. In these sums the two spins have 0.27 and 0.23 states per eV and atom, with root-mean-square velocities of 4.49 and 4.63 × 10⁵ m/s. With one relaxation time, the current's spin polarisation is 4%, in favour of the majority spin.", "The remaining notes are on the crystal's structure and ground state.", "The magnetic order is undecided, since the lowest states are too close to rank with confidence. DFT often gives a metal weak moments that the real one lacks, so this one's may not be real."]}, "run_times": {"this_property": ["r²SCAN single point with band energies, 5 runs (5 atoms, 1,536 k-points, spin-polarised): from 7 s (bands at 320 k-points) to 18 s (bands at 537 k-points) on 16 vCPUs, summing to 63 s.", "BoltzTraP2, band interpolation and Boltzmann transport, 3 runs (5 atoms): from 14 s (7 bands, 202 irreducible k-points) to 20 s (8 bands, 1,376 irreducible k-points) on 4 vCPUs (AMD EPYC), summing to 48 s.", "Together these used 20 vCPU-minutes."]}}